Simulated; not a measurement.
{"formula": "SrZr4Se8", "space_group": "R-3m", "property": "Bader charges", "method": {"name": "r²SCAN+rVV10, with Bader's analysis of the density", "program": "our DFT code", "known_error": "In our tests on over 100 crystals, our DFT code's and VASP's mean charges of an element differed by 0.01 e in the median, and by about 0.3 e at most, in perchlorates, where our DFT code's match a calculation with all the electrons."}, "notes": ["Sites are numbered by element in the order of the structure's list, and are given only where an element's atoms differ by 0.05 e or more.", "A Bader charge is not an oxidation state: in a salt it's usually smaller, and in an alloy it also counts how the atoms share the space.", "Our own script averages the atoms' charges, and gives any maximum of the density on a bond between two like atoms of a non-metal or metalloid to those atoms.", "Electrons between the atoms, as in an electride, count as an atom's unless the density has a maximum there."], "structure": {"cell": {"a": 7.556, "c": 21.859}, "sites": [["Sr", "3a", 0, 0, 0], ["Zr", "3b", 0, 0, 0.5], ["Zr", "9d", 0.5, 0, 0.5], ["Se", "6c", 0, 0, 0.2393], ["Se", "18h", 0.1636, 0.8364, 0.5737]], "relaxed_in": "r²SCAN+rVV10", "starting_structure": "a calculated one from the Alexandria database"}, "values": {"mean_charges_e": {"Sr": 1.52, "Zr": 1.93, "Se": -1.16}, "charges_of_unlike_sites_e": {"Se1": -1.08, "Se2": -1.18}, "mean_basin_volumes_Å3": {"Sr": 19.4, "Zr": 13.7, "Se": 35.2}}, "ground_state": {"method": "r²SCAN+rVV10", "program": "our DFT code", "energy_above_hull_meV_per_atom": 8, "magnetic_order": "none"}, "run_times": {"this_property": ["Our DFT code, r²SCAN+rVV10 single point with Bader charges (13 atoms, 320 k-points): 20 s on 16 vCPUs (AMD EPYC)."]}}